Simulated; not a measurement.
{"series": "Competing phases: rutile TiO₂ with 2 Mg for Ti in 12 formula units, made neutral, in the lowest arrangement found, stress-free", "what_changes": "what makes it neutral", "about": "These values are gathered from the members' own records, and the series may have further members that aren't given here. A pair of members is compared in the methods that have both. The methods disagree on it if two put it in opposite orders, each by more than any stated margin, and it's otherwise too close to tell if one is within that margin. Signs are counted likewise. A percentage is null where the mean size is within the margin. Agreement between methods doesn't show that they're right.", "quantities": [{"quantity": "the anatase phase's energy over the rutile one's, in meV per formula unit", "methods_and_checks": ["DFT in VASP at 0 K, in small ordered cells, from structures that the learned potential PET-MAD proposed. Each functional has its own relaxations, but for HSE06, which is on the r²SCAN+rVV10 structures. Of the checks against measurements that bear on such cells, r²SCAN+rVV10 passed none and missed 1, as the members' records say. A doped cell is one arrangement in one shape of cell, either of which can decide the sign of a change. Every method here puts undoped anatase, brookite and α-PbO₂-type TiO₂ below rutile, though all three are measured to lie above it."], "members": [{"member": "4 Sb for Ti", "note": "As the cell repeats, its added Sb and Mg atoms form endless sheets of sites under 4.7 Å apart.", "r²SCAN+rVV10": 128.6, "PBEsol": 65.6, "LDA": 100.7, "HSE06": 44.9}, {"member": "4 Ta for Ti", "note": "As the cell repeats, its added Mg and Ta atoms form an endless network of sites under 4.7 Å apart.", "r²SCAN+rVV10": 19.4, "PBEsol": -38.6, "LDA": -8.7, "HSE06": -69.6}], "agreement": {"margin": 1.5, "all methods": {"on_each_member's_sign": {"agree": 1, "disagree": 1}, "on_each_pair's_order": {"agree": 1, "disagree": 0}}, "PBEsol against r²SCAN+rVV10": {"on_each_member's_sign": {"agree": 1, "disagree": 1}, "on_each_pair's_order": {"agree": 1, "disagree": 0}, "mean_difference": -60.5, "mean_absolute_difference_as_percent_of_the_mean_size": 81.8, "mean_absolute_difference_in_changes_between_members_as_percent_of_their_mean_size": 4.6}, "LDA against r²SCAN+rVV10": {"on_each_member's_sign": {"agree": 1, "disagree": 1}, "on_each_pair's_order": {"agree": 1, "disagree": 0}, "mean_difference": -28.0, "mean_absolute_difference_as_percent_of_the_mean_size": 37.8, "mean_absolute_difference_in_changes_between_members_as_percent_of_their_mean_size": 0.2}, "HSE06 against r²SCAN+rVV10": {"on_each_member's_sign": {"agree": 1, "disagree": 1}, "on_each_pair's_order": {"agree": 1, "disagree": 0}, "mean_difference": -86.3, "mean_absolute_difference_as_percent_of_the_mean_size": 116.7, "mean_absolute_difference_in_changes_between_members_as_percent_of_their_mean_size": 4.9}}}, {"quantity": "the α-PbO₂-type phase's energy over the rutile one's, in meV per formula unit", "methods_and_checks": ["DFT in VASP at 0 K, in small ordered cells, from structures that the learned potential PET-MAD proposed. Each functional has its own relaxations, but for HSE06, which is on the r²SCAN+rVV10 structures. Of the checks against measurements that bear on such cells, r²SCAN+rVV10 passed none and missed 1, as the members' records say. A doped cell is one arrangement in one shape of cell, either of which can decide the sign of a change. Every method here puts undoped anatase, brookite and α-PbO₂-type TiO₂ below rutile, though all three are measured to lie above it."], "members": [{"member": "4 Sb for Ti", "note": "As the cell repeats, its added Sb and Mg atoms form endless sheets of sites under 4.7 Å apart.", "r²SCAN+rVV10": 8.3, "PBEsol": 11.4, "LDA": 2.3, "HSE06": 30.4}, {"member": "4 Ta for Ti", "note": "As the cell repeats, its added Mg and Ta atoms form an endless network of sites under 4.7 Å apart.", "r²SCAN+rVV10": -19.2, "PBEsol": -15.9, "LDA": -22.4, "HSE06": -3.1}], "agreement": {"margin": 1.5, "all methods": {"on_each_member's_sign": {"agree": 2, "disagree": 0}, "on_each_pair's_order": {"agree": 1, "disagree": 0}}, "PBEsol against r²SCAN+rVV10": {"on_each_member's_sign": {"agree": 2, "disagree": 0}, "on_each_pair's_order": {"agree": 1, "disagree": 0}, "mean_difference": 3.2, "mean_absolute_difference_as_percent_of_the_mean_size": 23.3, "mean_absolute_difference_in_changes_between_members_as_percent_of_their_mean_size": 0.7}, "LDA against r²SCAN+rVV10": {"on_each_member's_sign": {"agree": 2, "disagree": 0}, "on_each_pair's_order": {"agree": 1, "disagree": 0}, "mean_difference": -4.6, "mean_absolute_difference_as_percent_of_the_mean_size": 33.5, "mean_absolute_difference_in_changes_between_members_as_percent_of_their_mean_size": 10.2}, "HSE06 against r²SCAN+rVV10": {"on_each_member's_sign": {"agree": 2, "disagree": 0}, "on_each_pair's_order": {"agree": 1, "disagree": 0}, "mean_difference": 19.1, "mean_absolute_difference_as_percent_of_the_mean_size": 138.9, "mean_absolute_difference_in_changes_between_members_as_percent_of_their_mean_size": 21.8}}}]}